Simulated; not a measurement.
{"formula": "La8P3OS4", "space_group": "R-3m", "property": "plasma frequency and Fermi velocity", "method": {"name": "r²SCAN+rVV10", "program": "The DFT code and BoltzTraP2 26.3.1", "known_error": "In our tests on 28 metals, its plasma frequencies missed the measured ones by 13% in the median and were mostly too high, most of all in the magnets Fe and FeSn, at 1.7 and 2.6 times the measured."}, "notes": ["BoltzTraP2 interpolated the bands from 8672 irreducible k-points. The sums over the Fermi surface are at 300 K, without spin–orbit coupling. The plasma frequency is Drude's, unscreened. All electrons are taken to have one mean free path λ, which isn't calculated. Correlations that make electrons heavier are left out."], "structure": {"cell": {"a": 8.263, "c": 20.391}, "sites": [["La", "6c", 0, 0, 0.249], ["La", "18h", 0.1602, 0.8398, 0.5786], ["P", "9d", 0.5, 0, 0.5], ["O", "3b", 0, 0, 0.5], ["S", "3a", 0, 0, 0], ["S", "9e", 0.5, 0, 0]], "relaxed_in": "r²SCAN+rVV10", "starting_structure": "a calculated one from the Alexandria database"}, "values": {"plasma_frequency_eV": 3.53, "rms_fermi_velocity_1e5_m_per_s": 5.38, "resistivity_times_mean_free_path_1e-16_ohm_m2": 22.6, "lowest_plasma_frequency_eV": 3.32, "highest_plasma_frequency_eV": 3.63, "resistivity_times_mean_free_path_along_best_axis_1e-16_ohm_m2": 21.8, "resistivity_times_mean_free_path_along_worst_axis_1e-16_ohm_m2": 24.5}, "ground_state": {"method": "r²SCAN+rVV10", "program": "dft", "energy_above_hull_meV_per_atom": 65, "magnetic_order": "none"}, "notes_on_the_results": {"notes": ["The plasma frequency is 3.63 eV in the ab plane and 3.32 along c, with a root mean square of 3.53. On their own k-mesh, these sums have 0.41 states per eV and atom at the Fermi level.", "The resistivity times λ is 21.8 × 10⁻¹⁶ Ω m² in the ab plane and 24.5 along c, with a harmonic mean of 22.6."]}, "run_times": {"this_property": ["r²SCAN+rVV10 single point with band energies, 21 runs (16 atoms, 5×5×5 k-mesh): from 8 s (bands at 32 k-points) to 3.6 min (bands at 1,238 k-points) on 16 vCPUs, summing to 21 min.", "BoltzTraP2, band interpolation and Boltzmann transport, 6 runs (16 atoms, 6 bands): from 5 s (32 irreducible k-points) to 61 s (3,009 irreducible k-points) on 4 vCPUs (Intel Xeon), summing to 1.8 min.", "BoltzTraP2, band interpolation and Boltzmann transport (16 atoms, 6 bands, 8,672 irreducible k-points): 5.0 min on 32 vCPUs (AMD EPYC).", "Together these used 8.4 vCPU-hours."]}}